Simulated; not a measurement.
{"formula": "InPS4", "space_group": "I-4", "property": "an insulator's band gap by Slater's half-occupation idea, a semilocal stand-in for GW", "method": {"name": "the DFT-1/2 method, starting from the crystal as relaxed in r²SCAN", "program": "VASP 6.6.1; Quantum ESPRESSO 7.5 for the free atoms' tabulated potentials", "run_in": "PBEsol-1/2", "in_general": "Ferreira, Marques and Teles's method (2008) adds to PBEsol the change in an atom's potential on losing half an electron, cut off to give the widest gap. It is self-consistent, without spin–orbit coupling. Against Tran and Blaha's measured gaps (2017), ours average 0.3 eV too wide for 32 semiconductors (at worst 1.0), and too narrow for five wide-gap oxides (0.5), seven wide-gap halides (1.0), and copper(I) oxide and halides (0.9). Quantum ESPRESSO's atomic code gives that change in the potential, and VASP the levels. Our own scripts trim the change, add it to the PAW data, choose the shells and radii, and find the band edges.", "caveats": ["Its base functional and its rule for d shells were kept here partly because the alternatives overshot measured gaps further, and this crystal may have been among those compared."]}, "structure": {"cell": {"a": 5.757, "c": 9.043}, "sites": [["In", "2a", 0, 0, 0], ["P", "2c", 0, 0.5, 0.25], ["S", "8g", 0.1953, 0.2688, 0.3693]], "relaxed_in": "r²SCAN", "starting_structure": "a measured one from the Crystallography Open Database"}, "values": {"band_gap_in_PBEsol-1/2_in_eV": 3.36, "excess_of_the_least_direct_gap_over_the_band_gap_in_PBEsol-1/2_in_eV": 0}, "notes_on_the_results": {"notes": ["Band gap in PBEsol-1/2, by VASP, on the structure that r²SCAN gave: 3.36 eV, direct, at the zone-boundary point k = (0.5, 0.5, 0). Here k is in the reciprocal axes of the conventional cell.", "In plain PBEsol, the valence top's projection on the atoms' orbitals is 94% S p. Half an electron was taken from S 3p.", "The radius was scanned on a coarser k-mesh, where plain PBEsol gives a gap of 2.32 eV. With S 3p's potential cut off at 1.57, 1.83 and 2.14 Å, the gap is 3.12, 3.35 and 3.18 eV, so 1.85 Å was taken, at the peak of a curve through those.", "With the correction, the projection is 95% S p at the valence top, and 48% In s and 31% S p at the conduction bottom.", "Band gap in r²SCAN itself, by our DFT code in the ground state: 2.87 eV, indirect, from the zone-boundary point k = (0.5, 0.5, 0) to Γ."]}, "run_times": {"this_calculation": ["VASP, PBEsol-1/2 ground state and band-edge search, with the coarser runs that choose the correction (6 atoms, 4×4×4 k-mesh): 76 s on 16 vCPUs (AMD EPYC)."]}}